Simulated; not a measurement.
{"material": "amorphous Al₅₅La₃₂Si₁₃ oxide", "family": "amorphous high-κ oxides", "design": {"base": "Al", "second": "Si", "second_percent": 13, "third": "La", "third_percent": 32, "fourth": null, "fourth_percent": 0, "nitrogen": 0}, "nominal_atomic_percent": {"Al": 21.44, "La": 12.48, "O": 61.01, "Si": 5.07}, "method": "One cell of this glass, which learned potentials quenched from the melt and DFT then relaxed. One cell's values scatter about the glass's. Springs kept the hot anions from pairing. So fast a quench leaves more disorder than a real glass has, and the composition may really crystallise or unmix. VASP then calculated the cells in r²SCAN+rVV10 at one k-point, without spin. A cell counts as relaxed if no force is over 0.15 eV/Å. A learned potential proposes how the ions follow a strain or a field, and directions in which it slides are pinned. That can leave one cell's modulus a fifth too high. The moduli are Voigt's averages, an upper bound. Neighbours are counted within 1.32 times the cation's usual distance to its three nearest anions, and their means are over the cations. The mean bond length averages each kind of bond's median. The formation energy is from the elements' crystals and molecules, whose runs had their own cutoff and k-meshes, with no correction. The electrons' responses are plain r²SCAN's. The spectrum is of independent electrons on a finer mesh, with the empty bands raised by HSE06's shift. Tauc's line is fitted where α is 30,000 to 200,000 per cm, and no gap is given where it ends well below the cells' lowest transitions. The index is at 633 nm, from ε∞ in a finite field, with that spectrum's dispersion.", "check_against_measurements": {"summary": "Against measurements on dense films and bulk glasses of oxides and oxynitrides, this method's mean error, and its root-mean-square error in a change, were: density 1% low and 5% (45 cases); Young's modulus 18% low and 21% (29 cases); index 1% high and 3% (34 cases); dielectric constant κ 3% low and 37% (76 cases); Tauc gap 13% low and 23% (31 cases, and 1 with no value). Over amorphous materials of all sorts, they were 1% high and 2% for 50 bond lengths, and 1% high and 13% for 53 coordination numbers. No formation energy or thermal conductivity was compared.", "properties": {"density": {"bar": "met", "least_change_taken_as_resolved": "12%"}, "Young's modulus": {"bar": "missed, with an error in a change of 21% (23% among films), against a bar of 11% and 64% for predicting no change", "least_change_taken_as_resolved": "26%"}, "refractive index": {"bar": "missed, with an error in a change of 4.1% among films, against a bar of 3.5% and 19% for predicting no change", "least_change_taken_as_resolved": "7%"}, "dielectric constant κ": {"bar": "missed, with an error in a change of 37% (45% among films), against a bar of 15% and 90% for predicting no change", "least_change_taken_as_resolved": "57%"}, "Tauc gap": {"bar": "missed, with an error in a change of 23%, against a bar of 9% and 39% for predicting no change", "least_change_taken_as_resolved": "26%"}, "mean bond length": {"bar": "missed, with an error in a change of 2.7% among films, against a bar of 2% and 22% for predicting no change", "least_change_taken_as_resolved": "4%"}, "mean coordination number": {"bar": "missed, with an error in a change of 13% (15% among films), against a bar of 10% and 69% for predicting no change", "least_change_taken_as_resolved": "17%"}}}, "known_limit": "In the comparison with measurements, five of nine films with much La or Zr had a calculated κ of 1.6 to 1.8 times the measured one, though two of LaLuO₃ had a third too little. So a rise in κ that comes from adding either may not be real.", "atoms_in_the_cell": {"Al": 21, "La": 13, "O": 61, "Si": 5}, "density_g_per_cm3": 4.401, "youngs_modulus_gpa": 100.38, "mean_coordination": 5.359, "mean_bond_length_angstrom": 2.127, "formation_energy_ev_per_atom": -3.402, "static_dielectric_constant": 15.697, "refractive_index": 1.803, "tauc_gap_ev": 6.171, "bulk_modulus_gpa": 89.258, "shear_modulus_gpa": 38.238, "electronic_dielectric_constant": 3.192, "hse06_gap_between_levels_at_gamma_ev": 5.562, "failures": [], "structure_from_the_learned_potential": {"cubic_cell_side_angstrom": 10.98, "positions_angstrom": {"Al": [[6.469, 0.412, 6.916], [6.262, 9.217, 9.018], [8.753, 3.401, 3.208], [8.378, 7.639, 8.15], [8.612, 9.402, 6.077], [5.518, 5.888, 8.333], [10.359, 4.054, 5.61], [6.32, 7.667, 5.624], [2.148, 10.173, 4.133], [8.755, 2.44, 7.45], [0.237, 1.203, 2.872], [3.437, 10.182, 10.012], [1.783, 9.33, 1.15], [5.489, 0.648, 1.294], [7.549, 4.976, 0.496], [8.559, 5.11, 8.841], [7.75, 8.234, 0.215], [6.182, 2.928, 2.285], [8.67, 10.835, 9.049], [4.688, 8.086, 0.826], [4.944, 9.64, 3.61]], "La": [[2.132, 6.197, 10.705], [0.351, 7.706, 5.356], [9.774, 2.317, 0.2], [3.051, 4.421, 7.208], [0.38, 0.324, 6.572], [2.436, 2.04, 10.934], [8.225, 10.913, 3.499], [8.346, 6.618, 3.282], [6.503, 4.11, 5.696], [6.058, 2.357, 9.413], [3.419, 8.223, 7.085], [3.927, 6.238, 3.798], [3.053, 2.287, 3.903]], "O": [[7.613, 4.159, 2.021], [1.14, 0.663, 4.259], [7.738, 8.374, 4.7], [8.18, 8.784, 9.544], [3.115, 8.55, 0.131], [10.144, 2.426, 6.357], [2.131, 10.753, 0.222], [10.583, 10.826, 1.936], [4.154, 4.034, 5.154], [0.689, 4.015, 4.35], [8.561, 4.222, 10.303], [3.765, 2.325, 8.709], [6.844, 10.887, 8.681], [9.319, 7.838, 6.696], [7.083, 2.047, 6.999], [5.004, 4.372, 2.287], [7.812, 6.636, 0.862], [1.816, 9.054, 2.863], [4.941, 8.655, 5.099], [3.849, 6.224, 8.847], [9.615, 1.873, 3.113], [2.601, 6.525, 5.609], [10.16, 4.279, 2.171], [4.675, 8.286, 2.527], [6.077, 8.639, 10.868], [9.353, 10.423, 7.513], [4.521, 9.219, 8.906], [1.417, 2.16, 2.067], [5.392, 6.553, 6.712], [5.967, 4.537, 10.814], [4.745, 0.55, 6.968], [1.861, 9.517, 5.735], [4.359, 6.382, 0.824], [9.765, 6.399, 8.802], [9.624, 10.756, 10.545], [7.099, 2.512, 3.759], [8.721, 9.098, 1.406], [7.358, 10.692, 5.634], [6.791, 1.826, 0.867], [0.252, 8.683, 0.504], [2.442, 1.851, 6.532], [1.772, 5.403, 2.228], [4.688, 0.321, 10.742], [9.959, 9.936, 4.987], [1.045, 7.526, 7.808], [10.973, 5.395, 6.598], [2.602, 10.959, 8.504], [1.166, 5.137, 8.904], [0.483, 2.432, 10.013], [3.384, 4.207, 0.036], [6.364, 6.184, 4.402], [6.925, 8.542, 7.36], [8.881, 4.429, 4.656], [10.684, 6.389, 3.568], [3.718, 10.863, 3.907], [6.093, 10.512, 2.535], [8.727, 1.689, 9.038], [5.505, 4.179, 7.941], [7.23, 6.302, 8.807], [8.514, 4.174, 7.431], [4.629, 1.905, 2.177]], "Si": [[0.25, 6.143, 8.03], [0.408, 4.986, 3.011], [4.663, 4.808, 0.77], [3.397, 1.137, 7.644], [10.092, 9.797, 0.791]]}}, "structure_relaxed_by_dft": {"cubic_cell_side_angstrom": 10.959, "positions_angstrom": {"Al": [[6.461, 0.411, 6.898], [6.246, 9.201, 9.0], [8.73, 3.393, 3.211], [8.366, 7.634, 8.136], [8.598, 9.381, 6.065], [5.503, 5.876, 8.315], [10.349, 4.053, 5.605], [6.318, 7.658, 5.612], [2.147, 10.162, 4.128], [8.75, 2.444, 7.444], [0.233, 1.201, 2.868], [3.421, 10.153, 9.983], [1.773, 9.298, 1.153], [5.491, 0.635, 1.277], [7.536, 4.956, 0.503], [8.54, 5.11, 8.827], [7.729, 8.218, 0.218], [6.171, 2.912, 2.284], [8.651, 10.809, 9.039], [4.679, 8.069, 0.825], [4.937, 9.627, 3.608]], "La": [[2.126, 6.193, 10.681], [0.356, 7.704, 5.34], [9.762, 2.313, 0.213], [3.019, 4.41, 7.183], [0.383, 0.316, 6.57], [2.446, 2.015, 10.911], [8.214, 10.894, 3.491], [8.333, 6.607, 3.267], [6.487, 4.101, 5.682], [6.061, 2.353, 9.384], [3.414, 8.198, 7.069], [3.928, 6.227, 3.791], [3.044, 2.294, 3.882]], "O": [[7.594, 4.144, 2.027], [1.142, 0.671, 4.249], [7.728, 8.364, 4.676], [8.159, 8.778, 9.528], [3.108, 8.525, 0.128], [10.151, 2.428, 6.364], [2.113, 10.715, 0.213], [10.568, 10.803, 1.936], [4.132, 4.025, 5.136], [0.691, 3.998, 4.339], [8.545, 4.209, 10.283], [3.754, 2.324, 8.694], [6.83, 10.869, 8.662], [9.306, 7.811, 6.677], [7.084, 2.044, 6.985], [4.991, 4.355, 2.301], [7.781, 6.62, 0.862], [1.805, 9.03, 2.869], [4.93, 8.64, 5.092], [3.836, 6.212, 8.826], [9.59, 1.869, 3.089], [2.587, 6.504, 5.592], [10.132, 4.281, 2.161], [4.653, 8.28, 2.523], [6.059, 8.634, 10.847], [9.333, 10.399, 7.499], [4.508, 9.199, 8.883], [1.394, 2.17, 2.045], [5.389, 6.542, 6.697], [5.956, 4.5, 10.808], [4.739, 0.556, 6.94], [1.866, 9.508, 5.73], [4.363, 6.368, 0.827], [9.743, 6.403, 8.795], [9.59, 10.738, 10.537], [7.081, 2.5, 3.767], [8.695, 9.078, 1.415], [7.35, 10.675, 5.617], [6.801, 1.809, 0.87], [0.245, 8.652, 0.501], [2.434, 1.858, 6.509], [1.787, 5.392, 2.23], [4.67, 0.32, 10.713], [9.954, 9.922, 4.981], [1.05, 7.53, 7.805], [0.008, 5.391, 6.588], [2.591, 10.934, 8.475], [1.151, 5.136, 8.903], [0.496, 2.444, 10.0], [3.365, 4.19, 0.054], [6.362, 6.174, 4.4], [6.922, 8.536, 7.332], [8.87, 4.42, 4.654], [10.675, 6.378, 3.563], [3.717, 10.856, 3.9], [6.087, 10.488, 2.527], [8.706, 1.684, 9.028], [5.497, 4.169, 7.924], [7.208, 6.3, 8.794], [8.501, 4.176, 7.416], [4.617, 1.895, 2.149]], "Si": [[0.244, 6.148, 8.02], [0.414, 4.973, 3.0], [4.651, 4.791, 0.78], [3.391, 1.139, 7.623], [10.067, 9.771, 0.796]]}}, "run_times": ["melt and quench on the learned potential PET-MAD-S 1.6 (with VASP's single points, to correct its pressure), 6 runs (100 atoms): 5,742 to 7,911 s each on 4 vCPUs (AMD EPYC).", "r²SCAN+rVV10 relaxation in VASP, 6 runs (100 atoms): 354 to 880 s each on 16 vCPUs (AMD EPYC, Intel Xeon).", "r²SCAN response to a field in VASP, 4 runs (100 atoms): 1,136 to 1,348 s each on 16 vCPUs (AMD EPYC, Intel Xeon).", "r²SCAN+rVV10 force constants in VASP, 4 runs (100 atoms): 361 to 987 s each on 16 vCPUs (AMD EPYC).", "r²SCAN+rVV10 elastic constants in VASP, 6 runs (100 atoms): 1,123 to 2,108 s each on 16 vCPUs (AMD EPYC, Intel Xeon).", "HSE06 levels in VASP, 4 runs (100 atoms): 117 to 218 s each on 16 vCPUs (AMD EPYC, Intel Xeon).", "r²SCAN optical spectrum in VASP, 4 runs (100 atoms): 718 to 845 s each on 16 vCPUs (AMD EPYC, Intel Xeon).", "r²SCAN response to a field in VASP (again, by damped steps, as the Born charges had missed their sum rule) (100 atoms): 1,618 s on 16 vCPUs (AMD EPYC)."]}